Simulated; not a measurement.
{"formula": "CaNi3(P2O7)2", "space_group": "P2_1/c", "property": "altermagnetism and spin splitting", "method": {"name": "r²SCAN+U (U = 2.4 eV on Ni)", "program": "dft", "known_error": "Its classing of a given order agreed with a second analysis for all 137 antiferromagnets in our tests, and r²SCAN overstated the largest splitting by 40% in the one metal that we set against photoemission (Yang et al., arXiv:2405.12575)."}, "notes": ["A mean splitting is over a k-mesh with points where symmetry allows no splitting, which in our tests made it typically 5% too low, and can hide most of a small one.", "The search can miss an order that alternates from cell to cell, which would be no altermagnet. In our tests on 166 altermagnets that such a search had put below all other sorts of order, a missed one cut that lead by over 25% in a quarter of them, and lay below the altermagnet in two.", "The remaining notes are on the crystal's structure and ground state.", "In our tests on oxides of divalent Mn or Ni, the gap in r²SCAN with a U was mostly too narrow, by up to 1.8 eV.", "r²SCAN+U can choose the wrong magnetic order, or give one to a crystal that really has none."], "values": {"is_altermagnet": true, "largest_spin_moment_within_a_sphere_μB": 1.74, "wave_type": "d", "mean_splitting_in_the_top_1_eV_of_filled_states_eV": 0.014, "mean_splitting_in_the_bottom_1_eV_of_empty_states_eV": 0.003, "largest_splitting_in_those_filled_states_eV": 0.085, "is_clearly_below_other_sorts_of_order": true, "best_other_order_less_best_altermagnet_meV_per_magnetic_atom": 0.6}, "measured": ["Measured: ordered moment 1.96 μB (monoclinic trimer chain, for Ni, 1.5 K, powder neutron diffraction)."], "structure": {"cell": {"a": 7.323, "b": 7.58, "c": 9.396, "beta": 111.93}, "sites": [["Ca", "2a", 0, 0, 0], ["Ni", "2b", 0.5, 0, 0], ["Ni", "4e", 0.3154, 0.1272, 0.4751], ["P", "4e", 0.0968, 0.0663, 0.7029], ["P", "4e", 0.3802, 0.7049, 0.1915], ["O", "4e", 0.1093, 0.5262, 0.8054], ["O", "4e", 0.1212, 0.1934, 0.5873], ["O", "4e", 0.173, 0.623, 0.1749], ["O", "4e", 0.2269, 0.1196, 0.8693], ["O", "4e", 0.3307, 0.6212, 0.6065], ["O", "4e", 0.4713, 0.5765, 0.1125], ["O", "4e", 0.4903, 0.7133, 0.3643]], "relaxed_in": "r²SCAN+U (U = 2.4 eV on Ni)", "starting_structure": "a calculated one from the Materials Project"}, "ground_state": {"method": "r²SCAN+U", "program": "dft", "energy_above_hull_meV_per_atom": 0, "magnetic_order": "antiferromagnetic"}, "notes_on_the_results": {"notes": ["In the calculated order, spins are parallel out to 3.21 Å, and opposed in all of the Ni1–Ni2 pairs at 4.70 Å and in none at 4.92 Å. An element's sites are numbered as they come in the structure. The real crystal's pattern can be another.", "It is an altermagnet, of d-wave type. No translation or inversion takes one spin's atoms to the other's, but a twofold screw rotation does. So the two spins' bands are split, with a sign that changes across two surfaces through Γ. Of the orders that were searched, the best that isn't an altermagnet lies 0.6 meV per Ni higher. That compares the best order of each sort on the structure and k-points of the search's rougher runs, and so leaves out what each gains by relaxing. Some planes of its magnetic atoms lie 4.3 Å apart, and with the spins reversed in every other period across those it would be no altermagnet. With no atom moved, that order lies 1.1 meV per Ni higher. The energy that is given for the best other order counts that one too.", "The splittings leave out spin–orbit coupling, and are between each band and the same band of the other spin at its k-point. The largest splitting found in the top 1 eV of the filled states is 0.085 eV, between −0.66 and −0.58 eV from the valence top, at a point near k = (0.42, 0.3, 0.25). Bands are paired in order of energy, which understates a splitting where they cross. Here k is in the reciprocal axes of the conventional cell."]}, "run_times": {"this_property": ["r²SCAN+U single point, 2 runs (spin-polarised): 21 s (44 atoms, 24 k-points) and 28 s (88 atoms, 12 k-points) on 16 vCPUs (AMD EPYC)."]}}